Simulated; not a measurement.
{"film": "amorphous In–Zn oxide (In:Zn = 1:3)", "defect": "one added H", "method": "Plane-wave PAW DFT in VASP 6.6.1, with the potentials In_d, Ga_d_GW, Zn, O and H, at 450 eV, in a periodic amorphous cell of about 72 metal atoms, made self-consistent at the one k-point (¼, ¼, ¼). Each run begins with a rough one in PBEsol, which in a charged cell gives a BRMIX warning, as it starts from neutral atoms. Every run is a single point at a structure that r²SCAN relaxed in our DFT code, in a cell that a learned potential had quenched. A defect's structure is a minimum from a search about one site. It needn't be the lowest there, nor its charge the stable one. The cell has one defect for about 100 O, and a uniform background cancels any charge. Its O are matched to the perfect film's by the least movement, which also names any vacant site, and a distance from the defect is from the nearest of that site and its H. r²SCAN and LAK are meta-GGAs, and HSE06 is a screened hybrid. A shift is a core electron's binding energy, as XPS sees it, less its element's mean in the perfect cell. An initial-state shift has no hole, and is that of the depth of r²SCAN's 1s level, for the metals too. A shift with the hole comes from the cost in total energy of taking an electron from one atom's O 1s, In 3d, Ga 2p or Zn 2p shell and out of the cell, while the valence electrons relax, without spin, and the atoms and the other core electrons are held. That cost less the 1s level's depth is set against its mean over eight O, or two atoms of that metal, drawn at random from the perfect cell, and the difference is added to the initial-state shift. A defect's cell is aligned with the perfect one on the levels of the half of the atoms that lie furthest from the defect. The atoms described are any hydroxyl's O, the nearest metal to any H on metal and, where electrons are trapped, the nearby metal or pair of metals whose spheres gain most s electrons in r²SCAN. Beside an H, those must also match the metals that hold the electrons in our DFT code. If that leaves no O or no metal, the most changed one is added, which is that within 4 Å whose 1s level the defect moves most, up or down. In, Ga and Zn count as bonded to O within 2.65, 2.35 and 2.5 Å, and to H within 2.45, 2.2 and 2.25, and H to O within 1.3.", "film's_making": "The film is modelled by 7 cubic, periodic and stoichiometric cells of 153 atoms, with no surface and no hydrogen of their own. A learned potential cooled each from a melt, at 30 K/ps from 1,900 to 700 K, at no pressure. Most compositions were cooled more slowly, but those like this one then tend to crystallise. 3 more of this film's cells were dropped for beginning to crystallise. r²SCAN relaxed the cells to zero pressure, though a cube keeps a shear stress of about 1 GPa, and aged them: it put a vacancy (neutral, and +2) or a proton at each O, or a hydride beside each metal atom, relaxed, undid that and relaxed again, and kept any form that was over 0.04 eV lower with no O–O or metal–metal bond. A wider search can still find lower ones. A sputtered or ALD film isn't made so, and its structure may differ.", "known_errors": "An initial-state shift can have the wrong sign beside a defect: in our first 450 or so defects, r²SCAN's hole added 0.4 to 1.0 eV at a hydroxyl, and took 0.3 to 1.0 eV from a metal with trapped electrons, 0.2 ± 0.1 from a hydride's metal and 0.1 ± 0.2 from an O beside a vacancy. Beside a charged defect that was alone, with no free carriers, the shifts would be roughly 0.2 eV higher for each positive charge and lower for each negative one, which can be 100% of them, and that isn't added. The few drawn atoms leave the zero of the shifts with a hole unsure by about 0.04 eV, or 8% of a shift of 0.5 eV. In five defects' cells, a cutoff of 600 eV or four k-points moved r²SCAN's shifts by at most 0.01 eV, or 2% of their mean size. Between gases, such shifts were within about 5% of those of PySCF with all electrons, though each metal had only two or three gases. No larger cell was tried, and no second code has repeated a film.", "lab_check": "Against hydroxyls' measured O 1s shifts in eight crystalline hydroxides and oxyhydroxides, r²SCAN's were 14% (0.16 eV) off on average, mostly too small, which passes our bar of 25%. LAK's and HSE06's were 12% off. In amorphous InGaZnO₄, ZnGa₂O₄ and ZnAl₂O₄, seven separations of O 1s from a metal's line, less the same in that metal's own oxide, were 92% (0.23 eV) off in r²SCAN, which misses that bar, though the sources themselves scatter by 0.1 to 0.3 eV. The shifts of metal–metal bonds in GaSe and InSe had the right sign and were 33% too small, but are too few for a test. No shift at a vacancy or a hydride was checked.", "series": "XPS shifts: added H atoms in amorphous In–Zn oxide (In:Zn = 1:3)", "cell": {"name": "cell 2, site 122", "atoms_with_no_defect": "In18 Zn54 O81", "side_Å": 12.27, "film's_density_g/cm³": 6.03}, "charge": "−1", "hydrogen_is": "a hydroxyl", "atoms_within_4_Å_of_the_defect_or_described_below,_by_their_numbers_in_this_cell,_xyz_in_Å": "H 153: 0.00 0.00 0.00; O 145: 0.77 -0.31 0.66; O 122: -0.95 0.60 -0.72; Zn 59: -0.65 -0.87 -1.93; In 4: 0.25 2.29 -0.54; Zn 66: 1.43 -2.07 0.15; In 1: -0.13 0.51 2.51; Zn 28: -2.58 0.38 0.31; O 138: 1.20 -1.46 -1.87; O 111: -0.49 2.40 1.63; In 0: 2.80 0.52 0.88; O 114: -2.23 0.00 2.23; O 103: -1.58 -2.50 -1.21; O 143: 1.02 1.66 -2.54; O 96: 2.04 2.52 0.45; Zn 46: 2.29 0.14 -2.40; O 99: 1.88 0.03 2.89; O 98: 3.30 -1.62 0.65; O 139: -3.54 -0.51 -1.18; O 76: -1.66 -0.04 -3.40; O 129: -3.10 2.31 -0.08; O 83: 3.70 0.51 -1.08; In 17: 0.05 -2.71 2.93", "about_this_form": ["In r²SCAN this form's highest filled level lies over the conduction edge or within 0.3 eV of it, so in a larger cell the band may take its electrons.", "Its H is bonded as at charge +1, and metals nearby trap the two further electrons. Except in Ga-rich films with no In, such forms nearly always lie over their site's form at +1 in HSE06, even with the Fermi level at the conduction edge.", "The film doesn't go back once this defect is undone, so its changes include a lasting rearrangement."], "atoms": [{"line": "O 1s of atom 145", "is": "a hydroxyl's O", "neighbours_(and_how_many_O_each_metal_has)": "Zn at 1.95 Å (4 O), In at 2.21 Å (6 O), In at 2.21 Å (5 O); H at 1.060 Å", "from_the_defect_Å": 1.06, "in_the_perfect_film": "Zn at 1.94 Å (3 O), Zn at 2.01 Å (4 O), In at 2.09 Å (5 O), In at 2.40 Å (6 O)", "moved_from_there_Å": 2.24, "initial-state_shift_in_r²SCAN_eV": 0.24, "of_which_the_change_from_the_perfect_film_eV": -0.12, "shift_with_the_hole_eV": {"r²SCAN": 0.55, "LAK": 0.6, "HSE06": 0.49}}, {"line": "In 3d of atom 17", "is": "a metal with a share of the trapped electrons", "neighbours": "O at 2.17, 2.22, 2.26 and 2.49 Å; nearest metal Zn at 3.07 Å", "from_the_defect_Å": 3.99, "in_the_perfect_film": "O at 2.07, 2.09, 2.12, 2.14 and 2.17 Å; nearest metal Zn at 3.05 Å", "moved_from_there_Å": 0.6, "s_electrons_gained_in_r²SCAN": 0.21, "initial-state_shift_in_r²SCAN_eV": 0.23, "of_which_the_change_from_the_perfect_film_eV": 0.15, "shift_with_the_hole_eV": {"r²SCAN": -0.66, "LAK": -0.69, "HSE06": -0.78}}], "other_atoms_within_4_Å": {"columns": "the atom (and its neighbours), its distance from the defect in Å, its initial-state shift in r²SCAN, and the change in that from the perfect film, in eV", "rows": ["O 122 (InZn2, was In3Zn) 1.33 -0.47 -0.43", "Zn 59 (4 O) 2.22 -0.10 -0.02", "In 4 (5 O) 2.36 -0.44 0.00", "Zn 66 (4 O, was 3 O) 2.53 0.25 -0.17", "In 1 (5 O, was 6 O) 2.57 0.23 0.12", "Zn 28 (4 O, was 5 O) 2.62 -0.01 0.36", "O 138 (Zn4) 2.65 0.10 0.36", "O 111 (In2Zn2) 2.95 0.02 0.31", "In 0 (6 O) 2.98 -0.30 -0.08", "O 114 (In2Zn2) 3.15 0.31 0.28", "O 103 (Zn4) 3.19 0.34 0.02", "O 143 (InZn3) 3.20 0.10 0.03", "O 96 (In2Zn) 3.27 -0.54 0.20", "Zn 46 (4 O) 3.32 -0.12 0.09", "O 99 (In2Zn2) 3.45 -0.47 -0.43", "O 98 (InZn3) 3.73 -0.03 -0.09", "O 139 (Zn4) 3.77 -0.17 0.53", "O 76 (Zn4) 3.78 0.13 0.03", "O 129 (Zn4) 3.86 -0.17 0.19", "O 83 (InZn3) 3.88 -0.05 0.02"]}, "initial-state_shifts_in_r²SCAN_of_the_cell's_80_O_other_than_a_hydroxyl's": {"mean_change_from_the_perfect_film_of_the_13_within_4_Å_eV": 0.08, "greatest_eV": {"here": 0.59, "at_the_same_sites_in_the_perfect_film": 0.61}, "number_over_+0.8_eV": {"here": 0, "at_the_same_sites_in_the_perfect_film": 0}}, "rough_addition_to_the_shifts_beside_the_defect_if_it_were_alone,_with_no_background_or_free_carriers,_as_a_point_charge_in_the_film's_calculated_static_permittivity_eV": -0.21, "mean_seconds_for_one_hole_on_16_vCPUs,_with_the_last_two_starting_from_r²SCAN's_orbitals": {"the start in PBEsol": 236, "r²SCAN": 384, "LAK": 533, "HSE06": 2286}, "run_times": ["r²SCAN ground state, with core levels and field gradients, in VASP, 2 runs (153 to 154 atoms): 330 to 373 s each on 16 vCPUs (Intel Xeon).", "single points with a core hole in r²SCAN, then LAK, then HSE06, in VASP, 2 runs (154 atoms): 3,295 to 3,586 s each on 16 vCPUs (AMD EPYC).", "LAK ground state, with core levels and field gradients, in VASP (154 atoms): 677 s on 16 vCPUs (AMD EPYC).", "HSE06 ground state, with core levels and field gradients, in VASP (154 atoms): 3,391 s on 16 vCPUs (AMD EPYC)."]}